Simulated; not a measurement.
{"material": "amorphous Al₀.₈Si₀.₂O₀.₃₆N₀.₈₃ on 4H-SiC", "family": "amorphous insulators on GaN and silicon carbide", "design": {"channel": "4H-SiC", "host": "Al", "guest": "Si", "share": 0.2, "nitrogen": 0.7}, "what": "one periodic stack of amorphous Al₀.₈Si₀.₂O₀.₃₆N₀.₈₃ and 4H-SiC(0001), with two interfaces", "formula": "Al48C120H24N56O24Si132", "method": "Quenched from the melt with the learned potential PET-MAD, and partly relaxed in r²SCAN with the channel's inner planes held. The barriers use this stack's line-up, HSE06 edges for the channel, and dielectric-dependent PBE0 edges for the vibrating glass. The channel is two mirrored halves, whose backs are capped with hydrogen and face each other across a gap.", "check_against_measurements": {"summary": "Barriers for holes were compared with 18 photoemission values from three groups, mostly of simple oxides on GaN. A change of insulator within one group's values was 0.63 eV off, against 1.03 eV for predicting no change, but among the metal oxides alone it was hardly better than predicting no change. Barriers for electrons failed the same check (1.6 eV off, no better than no change), and oxynitrides, the interface's own dipole and the other properties are unchecked.", "properties": {"barrier for holes": {"bar": "missed, with an error in a change of 0.63 eV, where 0.5 was allowed and predicting no change gives 1.03", "least_change_taken_as_resolved": "0.65 eV"}}, "failed": {"barrier for electrons": "an error in a change of 1.63 eV, against a bar of 0.50 and 1.60 for predicting no change"}}, "known_limit": "Against 12 measured cases on GaN and SiC, ten of this method's conduction edges were within about 0.8 eV, as often high as low. MgO's was about 3 eV too low, and that of an oxide of Al and Ti 1.5 eV too high. So a change in the barrier for electrons between insulators was no better than predicting none.", "caveats": ["By our own rule, a cell is partly crystallised if its cations' strongest Bragg peak is over half a perfect crystal's. Glassy ones have 0.15 to 0.4 of it, and some lie between.", "The hybrid's gaps of these glasses can miss those of real films by about 2 eV either way. Silica's is 9.9 eV against a measured 8.9 (Afanas'ev and Stesmans, 2000), and MgO's barriers on GaN are 2.3 eV for holes and 0.1 for electrons, against a measured 1.2 and 2.8 (Supardan and colleagues, 2019)."], "quench_ps": 13.8, "partly_crystallised": false, "strongest_bragg_peak_of_the_cations": 0.276, "barriers_ev": {"electrons": 0.245, "holes": 1.178}, "r2scan_gap_at_one_k_point_ev": 2.174, "largest_force_left_ev_angstrom": 0.087, "structure_from_learned_potential": {"lattice_angstrom": [[9.228, 5.328, 0.0], [-9.228, 5.328, 0.0], [0.0, 0.0, 45.712]], "sites_fractional": [["Si", 0.0018, 0.5036, 0.6002], ["Si", 0.1595, 0.8336, 0.6012], ["Si", 0.0026, 0.0073, 0.6014], ["Si", 0.1682, 0.3367, 0.5985], ["Si", 0.3338, 0.6735, 0.5998], ["Si", 0.3366, 0.173, 0.5975], ["Si", 0.5015, 0.5075, 0.6006], ["Si", 0.6677, 0.838, 0.5984], ["Si", 0.5008, 0.0008, 0.6], ["Si", 0.6656, 0.3381, 0.6006], ["Si", 0.831, 0.6693, 0.5995], ["Si", 0.8332, 0.1712, 0.5991], ["C", 0.1658, 0.6707, 0.5863], ["C", 0.3314, 0.9991, 0.5866], ["C", 0.1672, 0.1699, 0.5849], ["C", 0.3341, 0.5053, 0.586], ["C", 0.5008, 0.8365, 0.5852], ["C", 0.5032, 0.3415, 0.5853], ["C", 0.6663, 0.6711, 0.5857], ["C", 0.8347, 0.0042, 0.5862], ["C", 0.6655, 0.17, 0.5862], ["C", 0.8344, 0.5026, 0.5863], ["C", 0.9978, 0.8379, 0.5867], ["C", 0.0002, 0.3369, 0.5857], ["Si", 0.1662, 0.6674, 0.5448], ["Si", 0.3326, 0.999, 0.5449], ["Si", 0.1664, 0.1669, 0.5442], ["Si", 0.3337, 0.5008, 0.5446], ["Si", 0.4998, 0.8338, 0.5442], ["Si", 0.5009, 0.3352, 0.5444], ["Si", 0.6662, 0.667, 0.5444], ["Si", 0.8339, 0.0006, 0.5446], ["Si", 0.6663, 0.1673, 0.5447], ["Si", 0.8335, 0.5, 0.5448], ["Si", 0.0001, 0.8346, 0.545], ["Si", 0.9998, 0.3341, 0.5444], ["C", 0.1667, 0.5, 0.5308], ["C", 0.3333, 0.8333, 0.5308], ["C", 0.1667, 1.0, 0.5308], ["C", 0.3333, 0.3333, 0.5308], ["C", 0.5, 0.6667, 0.5308], ["C", 0.5, 0.1667, 0.5308], ["C", 0.6667, 0.5, 0.5308], ["C", 0.8333, 0.8333, 0.5308], ["C", 0.6667, 1.0, 0.5308], ["C", 0.8333, 0.3333, 0.5308], ["C", 0.0, 0.6667, 0.5308], ["C", 0.0, 0.1667, 0.5308], ["Si", 0.1667, 0.5, 0.4893], ["Si", 0.3333, 0.8333, 0.4893], ["Si", 0.1667, 1.0, 0.4893], ["Si", 0.3333, 0.3333, 0.4893], ["Si", 0.5, 0.6667, 0.4893], ["Si", 0.5, 0.1667, 0.4893], ["Si", 0.6667, 0.5, 0.4893], ["Si", 0.8333, 0.8333, 0.4893], ["Si", 0.6667, 1.0, 0.4893], ["Si", 0.8333, 0.3333, 0.4893], ["Si", 0.0, 0.6667, 0.4893], ["Si", 0.0, 0.1667, 0.4893], ["C", 0.1667, 0.6667, 0.4755], ["C", 0.3333, 0.0, 0.4755], ["C", 0.1667, 0.1667, 0.4755], ["C", 0.3333, 0.5, 0.4755], ["C", 0.5, 0.8333, 0.4755], ["C", 0.5, 0.3333, 0.4755], ["C", 0.6667, 0.6667, 0.4755], ["C", 0.8333, 0.0, 0.4755], ["C", 0.6667, 0.1667, 0.4755], ["C", 0.8333, 0.5, 0.4755], ["C", 0.0, 0.8333, 0.4755], ["C", 0.0, 0.3333, 0.4755], ["Si", 0.1667, 0.6667, 0.4342], ["Si", 0.3333, 0.0, 0.4342], ["Si", 0.1667, 0.1667, 0.4342], ["Si", 0.3333, 0.5, 0.4342], ["Si", 0.5, 0.8333, 0.4342], ["Si", 0.5, 0.3333, 0.4342], ["Si", 0.6667, 0.6667, 0.4342], ["Si", 0.8333, 0.0, 0.4342], ["Si", 0.6667, 0.1667, 0.4342], ["Si", 0.8333, 0.5, 0.4342], ["Si", 0.0, 0.8333, 0.4342], ["Si", 0.0, 0.3333, 0.4342], ["C", 1.0, 0.5, 0.4206], ["C", 0.1667, 0.8333, 0.4206], ["C", 0.0, 0.0, 0.4206], ["C", 0.1667, 0.3333, 0.4206], ["C", 0.3333, 0.6667, 0.4206], ["C", 0.3333, 0.1667, 0.4206], ["C", 0.5, 0.5, 0.4206], ["C", 0.6667, 0.8333, 0.4206], ["C", 0.5, 1.0, 0.4206], ["C", 0.6667, 0.3333, 0.4206], ["C", 0.8333, 0.6667, 0.4206], ["C", 0.8333, 0.1667, 0.4206], ["Si", 1.0, 0.5, 0.3792], ["Si", 0.1667, 0.8333, 0.3792], ["Si", 0.0, 0.0, 0.3792], ["Si", 0.1667, 0.3333, 0.3792], ["Si", 0.3333, 0.6667, 0.3792], ["Si", 0.3333, 0.1667, 0.3792], ["Si", 0.5, 0.5, 0.3792], ["Si", 0.6667, 0.8333, 0.3792], ["Si", 0.5, 1.0, 0.3792], ["Si", 0.6667, 0.3333, 0.3792], ["Si", 0.8333, 0.6667, 0.3792], ["Si", 0.8333, 0.1667, 0.3792], ["C", 0.1667, 0.6667, 0.3654], ["C", 0.3333, 0.0, 0.3654], ["C", 0.1667, 0.1667, 0.3654], ["C", 0.3333, 0.5, 0.3654], ["C", 0.5, 0.8333, 0.3654], ["C", 0.5, 0.3333, 0.3654], ["C", 0.6667, 0.6667, 0.3654], ["C", 0.8333, 0.0, 0.3654], ["C", 0.6667, 0.1667, 0.3654], ["C", 0.8333, 0.5, 0.3654], ["C", 0.0, 0.8333, 0.3654], ["C", 0.0, 0.3333, 0.3654], ["H", 0.1667, 0.6667, 0.342], ["H", 0.3333, 0.0, 0.342], ["H", 0.1667, 0.1667, 0.342], ["H", 0.3333, 0.5, 0.342], ["H", 0.5, 0.8333, 0.342], ["H", 0.5, 0.3333, 0.342], ["H", 0.6667, 0.6667, 0.342], ["H", 0.8333, 0.0, 0.342], ["H", 0.6667, 0.1667, 0.342], ["H", 0.8333, 0.5, 0.342], ["H", 0.0, 0.8333, 0.342], ["H", 0.0, 0.3333, 0.342], ["Si", 0.9998, 0.5086, 0.9986], ["Si", 0.1699, 0.8444, 0.0003], ["Si", 0.9964, 0.9993, 0.0003], ["Si", 0.1648, 0.3318, 0.0011], ["Si", 0.323, 0.6597, 0.9983], ["Si", 0.3377, 0.171, 0.0017], ["Si", 0.4943, 0.4997, 0.9993], ["Si", 0.6617, 0.8325, 0.9995], ["Si", 0.5029, 0.0011, 0.9972], ["Si", 0.6647, 0.3371, 0.9981], ["Si", 0.8328, 0.669, 0.0002], ["Si", 0.834, 0.1705, 0.9994], ["C", 0.1652, 0.6723, 0.0132], ["C", 0.3399, 0.006, 0.0141], ["C", 0.1665, 0.1655, 0.0143], ["C", 0.3313, 0.4988, 0.0141], ["C", 0.4948, 0.8298, 0.0124], ["C", 0.5015, 0.338, 0.0137], ["C", 0.6636, 0.6667, 0.0126], ["C", 0.8287, 0.0, 0.0135], ["C", 0.6673, 0.171, 0.0123], ["C", 0.8308, 0.5007, 0.0131], ["C", 0.9973, 0.8336, 0.0142], ["C", 0.9998, 0.3382, 0.0129], ["Si", 0.1666, 0.6677, 0.0546], ["Si", 0.3351, 0.001, 0.0551], ["Si", 0.1667, 0.1661, 0.0553], ["Si", 0.3334, 0.5001, 0.0551], ["Si", 0.4988, 0.8326, 0.0542], ["Si", 0.5005, 0.3342, 0.0552], ["Si", 0.6658, 0.6667, 0.0548], ["Si", 0.832, 0.9997, 0.0549], ["Si", 0.6666, 0.1675, 0.0542], ["Si", 0.8331, 0.4997, 0.0547], ["Si", 0.9995, 0.8331, 0.0552], ["Si", 0.9997, 0.3345, 0.0547], ["C", 0.1667, 0.5, 0.0687], ["C", 0.3333, 0.8333, 0.0687], ["C", 0.1667, 1.0, 0.0687], ["C", 0.3333, 0.3333, 0.0687], ["C", 0.5, 0.6667, 0.0687], ["C", 0.5, 0.1667, 0.0687], ["C", 0.6667, 0.5, 0.0687], ["C", 0.8333, 0.8333, 0.0687], ["C", 0.6667, 1.0, 0.0687], ["C", 0.8333, 0.3333, 0.0687], ["C", 0.0, 0.6667, 0.0687], ["C", 0.0, 0.1667, 0.0687], ["Si", 0.1667, 0.5, 0.1102], ["Si", 0.3333, 0.8333, 0.1102], ["Si", 0.1667, 1.0, 0.1102], ["Si", 0.3333, 0.3333, 0.1102], ["Si", 0.5, 0.6667, 0.1102], ["Si", 0.5, 0.1667, 0.1102], ["Si", 0.6667, 0.5, 0.1102], ["Si", 0.8333, 0.8333, 0.1102], ["Si", 0.6667, 1.0, 0.1102], ["Si", 0.8333, 0.3333, 0.1102], ["Si", 0.0, 0.6667, 0.1102], ["Si", 0.0, 0.1667, 0.1102], ["C", 0.1667, 0.6667, 0.124], ["C", 0.3333, 0.0, 0.124], ["C", 0.1667, 0.1667, 0.124], ["C", 0.3333, 0.5, 0.124], ["C", 0.5, 0.8333, 0.124], ["C", 0.5, 0.3333, 0.124], ["C", 0.6667, 0.6667, 0.124], ["C", 0.8333, 0.0, 0.124], ["C", 0.6667, 0.1667, 0.124], ["C", 0.8333, 0.5, 0.124], ["C", 0.0, 0.8333, 0.124], ["C", 0.0, 0.3333, 0.124], ["Si", 0.1667, 0.6667, 0.1653], ["Si", 0.3333, 0.0, 0.1653], ["Si", 0.1667, 0.1667, 0.1653], ["Si", 0.3333, 0.5, 0.1653], ["Si", 0.5, 0.8333, 0.1653], ["Si", 0.5, 0.3333, 0.1653], ["Si", 0.6667, 0.6667, 0.1653], ["Si", 0.8333, 0.0, 0.1653], ["Si", 0.6667, 0.1667, 0.1653], ["Si", 0.8333, 0.5, 0.1653], ["Si", 0.0, 0.8333, 0.1653], ["Si", 0.0, 0.3333, 0.1653], ["C", 1.0, 0.5, 0.1789], ["C", 0.1667, 0.8333, 0.1789], ["C", 0.0, 0.0, 0.1789], ["C", 0.1667, 0.3333, 0.1789], ["C", 0.3333, 0.6667, 0.1789], ["C", 0.3333, 0.1667, 0.1789], ["C", 0.5, 0.5, 0.1789], ["C", 0.6667, 0.8333, 0.1789], ["C", 0.5, 1.0, 0.1789], ["C", 0.6667, 0.3333, 0.1789], ["C", 0.8333, 0.6667, 0.1789], ["C", 0.8333, 0.1667, 0.1789], ["Si", 1.0, 0.5, 0.2203], ["Si", 0.1667, 0.8333, 0.2203], ["Si", 0.0, 0.0, 0.2203], ["Si", 0.1667, 0.3333, 0.2203], ["Si", 0.3333, 0.6667, 0.2203], ["Si", 0.3333, 0.1667, 0.2203], ["Si", 0.5, 0.5, 0.2203], ["Si", 0.6667, 0.8333, 0.2203], ["Si", 0.5, 1.0, 0.2203], ["Si", 0.6667, 0.3333, 0.2203], ["Si", 0.8333, 0.6667, 0.2203], ["Si", 0.8333, 0.1667, 0.2203], ["C", 0.1667, 0.6667, 0.2341], ["C", 0.3333, 0.0, 0.2341], ["C", 0.1667, 0.1667, 0.2341], ["C", 0.3333, 0.5, 0.2341], ["C", 0.5, 0.8333, 0.2341], ["C", 0.5, 0.3333, 0.2341], ["C", 0.6667, 0.6667, 0.2341], ["C", 0.8333, 0.0, 0.2341], ["C", 0.6667, 0.1667, 0.2341], ["C", 0.8333, 0.5, 0.2341], ["C", 0.0, 0.8333, 0.2341], ["C", 0.0, 0.3333, 0.2341], ["H", 0.1667, 0.6667, 0.2575], ["H", 0.3333, 0.0, 0.2575], ["H", 0.1667, 0.1667, 0.2575], ["H", 0.3333, 0.5, 0.2575], ["H", 0.5, 0.8333, 0.2575], ["H", 0.5, 0.3333, 0.2575], ["H", 0.6667, 0.6667, 0.2575], ["H", 0.8333, 0.0, 0.2575], ["H", 0.6667, 0.1667, 0.2575], ["H", 0.8333, 0.5, 0.2575], ["H", 0.0, 0.8333, 0.2575], ["H", 0.0, 0.3333, 0.2575], ["Al", 0.8272, 0.35, 0.6571], ["N", 0.0028, 0.4736, 0.7322], ["Si", 0.1654, 0.8482, 0.9074], ["N", 0.8429, 0.6991, 0.7554], ["O", 0.2497, 0.1287, 0.7855], ["Si", 0.4915, 0.3393, 0.9464], ["N", 0.3062, 0.0189, 0.9144], ["N", 0.2867, 0.6132, 0.9626], ["Al", 0.413, 0.1581, 0.8028], ["N", 0.3195, 0.5081, 0.8024], ["Al", 0.7568, 0.0202, 0.884], ["Al", 0.0266, 0.8557, 0.7467], ["N", 0.5129, 0.544, 0.7442], ["Al", 0.2867, 0.4664, 0.9409], ["Si", 0.6774, 0.6932, 0.7587], ["Al", 0.1745, 0.0251, 0.9462], ["Si", 0.1851, 0.8403, 0.8017], ["N", 0.9222, 0.3472, 0.7953], ["N", 0.7573, 0.2763, 0.6937], ["N", 0.9954, 0.0041, 0.7673], ["N", 0.8396, 0.1714, 0.6377], ["N", 0.0797, 0.1823, 0.8175], ["Al", 0.5872, 0.0068, 0.7859], ["Al", 0.5455, 0.4039, 0.7269], ["N", 0.9899, 0.2164, 0.6868], ["Al", 0.0373, 0.8727, 0.8544], ["N", 0.7591, 0.0222, 0.8004], ["Si", 0.6033, 0.891, 0.7183], ["N", 0.1191, 0.4363, 0.9183], ["N", 0.8517, 0.0297, 0.9184], ["Al", 0.333, 0.6706, 0.8161], ["O", 0.6996, 0.3816, 0.7441], ["Al", 0.3455, 0.3416, 0.654], ["N", 0.1444, 0.8277, 0.6402], ["N", 0.1462, 0.0542, 0.8657], ["Si", 0.8291, 0.5175, 0.9475], ["Si", 0.0792, 0.042, 0.7997], ["O", 0.5741, 0.4559, 0.6903], ["N", 0.2381, 0.3583, 0.8647], ["N", 0.6624, 0.3367, 0.639], ["Al", 0.3271, 0.4972, 0.7635], ["O", 0.3313, 0.9773, 0.8158], ["N", 0.0017, 0.0055, 0.9636], ["N", 0.4207, 0.2094, 0.7319], ["O", 0.8425, 0.1627, 0.9634], ["O", 0.0283, 0.8606, 0.9205], ["N", 0.3461, 0.1821, 0.6343], ["O", 0.7322, 0.7259, 0.9152], ["N", 0.4444, 0.6077, 0.908], ["N", 0.5183, 0.9697, 0.7409], ["Al", 0.6922, 0.5179, 0.6596], ["Al", 0.1687, 0.5754, 0.7139], ["Si", 0.8399, 0.1861, 0.7061], ["N", 0.8437, 0.1671, 0.7426], ["O", 0.8217, 0.659, 0.6347], ["Al", 0.8821, 0.8816, 0.9331], ["N", 0.6721, 0.6883, 0.8], ["N", 0.5193, 0.7651, 0.6909], ["Al", 0.6869, 0.0087, 0.9416], ["O", 0.1634, 0.1701, 0.9228], ["Al", 0.612, 0.5074, 0.8226], ["Al", 0.0773, 0.1704, 0.8588], ["Al", 0.5622, 0.1681, 0.7426], ["N", 0.4774, 0.4869, 0.9595], ["O", 0.1689, 0.6901, 0.6828], ["Al", 0.4134, 0.4577, 0.8842], ["Al", 0.4858, 0.7741, 0.8851], ["Al", 0.9709, 0.5039, 0.8203], ["O", 0.7135, 0.0169, 0.6931], ["Si", 0.2983, 0.1032, 0.7057], ["O", 0.8387, 0.5294, 0.9125], ["O", 0.6603, 0.8244, 0.9619], ["Al", 0.1877, 0.5108, 0.6543], ["Al", 0.9268, 0.6045, 0.8801], ["Al", 0.5024, 0.687, 0.6541], ["Al", 0.4263, 0.6052, 0.7134], ["N", 0.3213, 0.651, 0.7411], ["N", 0.5266, 0.0023, 0.9609], ["Al", 0.2688, 0.1482, 0.896], ["N", 0.665, 0.842, 0.8603], ["N", 0.9084, 0.1849, 0.8625], ["Al", 0.8313, 0.0126, 0.7625], ["Al", 0.7018, 0.7054, 0.8766], ["N", 0.5691, 0.9491, 0.9049], ["Al", 0.7526, 0.3582, 0.7839], ["N", 0.1343, 0.0007, 0.7208], ["O", 0.159, 0.3163, 0.9654], ["O", 0.8572, 0.7117, 0.8621], ["N", 0.2608, 0.4905, 0.6902], ["N", 0.3371, 0.6823, 0.6378], ["Si", 0.1468, 0.5875, 0.9393], ["Al", 0.3296, 0.821, 0.7495], ["Al", 0.5767, 0.6645, 0.938], ["O", 0.3563, 0.1913, 0.9641], ["Al", 0.0478, 0.3749, 0.8815], ["N", 0.2578, 0.2161, 0.6845], ["Si", 0.0217, 0.658, 0.6602], ["N", 0.6887, 0.8468, 0.7442], ["N", 0.0347, 0.8651, 0.813], ["Al", 0.1784, 0.6732, 0.8588], ["N", 0.0103, 0.5055, 0.6394], ["N", 0.1655, 0.3366, 0.6368], ["N", 0.1779, 0.3217, 0.746], ["N", 0.5791, 0.1783, 0.785], ["N", 0.5051, 0.5193, 0.6393], ["N", 0.5083, 0.9999, 0.6386], ["Al", 0.8561, 0.6988, 0.796], ["Al", 0.167, 0.3016, 0.7044], ["Al", 0.276, 0.3516, 0.8239], ["N", 0.3505, 0.0219, 0.6799], ["N", 0.1795, 0.8331, 0.7647], ["N", 0.6601, 0.3666, 0.9589], ["O", 0.1866, 0.8852, 0.9662], ["N", 0.0003, 0.497, 0.8609], ["N", 0.9871, 0.5297, 0.9607], ["Al", 0.6743, 0.0032, 0.6537], ["O", 0.657, 0.8421, 0.6355], ["Al", 0.0095, 0.1689, 0.9423], ["O", 0.4874, 0.8296, 0.8028], ["Al", 0.1847, 0.0364, 0.6558], ["Al", 0.1759, 0.1434, 0.7501], ["Al", 0.4135, 0.935, 0.9287], ["Al", 0.3207, 0.8497, 0.6595], ["Al", 0.492, 0.1586, 0.6532], ["N", 0.1087, 0.7771, 0.874], ["Si", 0.0038, 0.1804, 0.6513], ["O", 0.4465, 0.3312, 0.818], ["Al", 0.9996, 0.338, 0.757], ["Al", 0.6557, 0.8401, 0.8191], ["O", 0.5718, 0.5329, 0.8602], ["N", 0.0171, 0.0335, 0.6391], ["O", 0.8252, 0.6597, 0.9635], ["O", 0.3542, 0.7023, 0.856], ["Al", 0.9024, 0.1894, 0.8193], ["N", 0.8702, 0.565, 0.6809], ["O", 0.4438, 0.3283, 0.9102], ["N", 0.7917, 0.5095, 0.8107], ["N", 0.1582, 0.6794, 0.8167], ["Al", 0.8441, 0.4542, 0.7146], ["N", 0.2338, 0.7455, 0.9197]]}, "structure_after_r2scan": {"lattice_angstrom": [[9.228, 5.328, 0.0], [-9.228, 5.328, 0.0], [0.0, 0.0, 45.712]], "sites_fractional": [["Si", 0.0029, 0.5016, 0.6002], ["Si", 0.1599, 0.8308, 0.6012], ["Si", 0.0031, 0.0044, 0.6011], ["Si", 0.1686, 0.3339, 0.5985], ["Si", 0.3349, 0.6715, 0.6], ["Si", 0.3371, 0.1701, 0.5976], ["Si", 0.5018, 0.5046, 0.6008], ["Si", 0.6683, 0.8358, 0.5984], ["Si", 0.5016, 0.9989, 0.5999], ["Si", 0.6666, 0.3358, 0.6005], ["Si", 0.8314, 0.6669, 0.5998], ["Si", 0.8342, 0.1689, 0.599], ["C", 0.1668, 0.6688, 0.5865], ["C", 0.3319, 0.9969, 0.5866], ["C", 0.168, 0.1678, 0.5849], ["C", 0.3345, 0.5033, 0.5863], ["C", 0.5015, 0.8345, 0.5854], ["C", 0.5036, 0.3392, 0.5855], ["C", 0.6668, 0.6691, 0.586], ["C", 0.8351, 0.0021, 0.5862], ["C", 0.6666, 0.1683, 0.5862], ["C", 0.8354, 0.501, 0.5864], ["C", 0.9981, 0.8351, 0.5868], ["C", 0.001, 0.335, 0.5858], ["Si", 0.1665, 0.6671, 0.5448], ["Si", 0.3326, 0.9985, 0.5448], ["Si", 0.1666, 0.1666, 0.5442], ["Si", 0.3337, 0.5005, 0.5447], ["Si", 0.4999, 0.8334, 0.5442], ["Si", 0.5011, 0.3351, 0.5445], ["Si", 0.6663, 0.6667, 0.5445], ["Si", 0.8339, 0.0001, 0.5445], ["Si", 0.6664, 0.167, 0.5447], ["Si", 0.8337, 0.4998, 0.5448], ["Si", 0.9999, 0.834, 0.545], ["Si", 0.9999, 0.3338, 0.5444], ["C", 0.1667, 0.5, 0.5308], ["C", 0.3333, 0.8333, 0.5308], ["C", 0.1667, 1.0, 0.5308], ["C", 0.3333, 0.3333, 0.5308], ["C", 0.5, 0.6667, 0.5308], ["C", 0.5, 0.1667, 0.5308], ["C", 0.6667, 0.5, 0.5308], ["C", 0.8333, 0.8333, 0.5308], ["C", 0.6667, 1.0, 0.5308], ["C", 0.8333, 0.3333, 0.5308], ["C", 0.0, 0.6667, 0.5308], ["C", 0.0, 0.1667, 0.5308], ["Si", 0.1667, 0.5, 0.4893], ["Si", 0.3333, 0.8333, 0.4893], ["Si", 0.1667, 1.0, 0.4893], ["Si", 0.3333, 0.3333, 0.4893], ["Si", 0.5, 0.6667, 0.4893], ["Si", 0.5, 0.1667, 0.4893], ["Si", 0.6667, 0.5, 0.4893], ["Si", 0.8333, 0.8333, 0.4893], ["Si", 0.6667, 1.0, 0.4893], ["Si", 0.8333, 0.3333, 0.4893], ["Si", 0.0, 0.6667, 0.4893], ["Si", 0.0, 0.1667, 0.4893], ["C", 0.1667, 0.6667, 0.4755], ["C", 0.3333, 0.0, 0.4755], ["C", 0.1667, 0.1667, 0.4755], ["C", 0.3333, 0.5, 0.4755], ["C", 0.5, 0.8333, 0.4755], ["C", 0.5, 0.3333, 0.4755], ["C", 0.6667, 0.6667, 0.4755], ["C", 0.8333, 0.0, 0.4755], ["C", 0.6667, 0.1667, 0.4755], ["C", 0.8333, 0.5, 0.4755], ["C", 0.0, 0.8333, 0.4755], ["C", 0.0, 0.3333, 0.4755], ["Si", 0.1667, 0.6667, 0.4342], ["Si", 0.3333, 0.0, 0.4342], ["Si", 0.1667, 0.1667, 0.4342], ["Si", 0.3333, 0.5, 0.4342], ["Si", 0.5, 0.8333, 0.4342], ["Si", 0.5, 0.3333, 0.4342], ["Si", 0.6667, 0.6667, 0.4342], ["Si", 0.8333, 0.0, 0.4342], ["Si", 0.6667, 0.1667, 0.4342], ["Si", 0.8333, 0.5, 0.4342], ["Si", 0.0, 0.8333, 0.4342], ["Si", 0.0, 0.3333, 0.4342], ["C", 1.0, 0.5, 0.4206], ["C", 0.1667, 0.8333, 0.4206], ["C", 0.0, 0.0, 0.4206], ["C", 0.1667, 0.3333, 0.4206], ["C", 0.3333, 0.6667, 0.4206], ["C", 0.3333, 0.1667, 0.4206], ["C", 0.5, 0.5, 0.4206], ["C", 0.6667, 0.8333, 0.4206], ["C", 0.5, 1.0, 0.4206], ["C", 0.6667, 0.3333, 0.4206], ["C", 0.8333, 0.6667, 0.4206], ["C", 0.8333, 0.1667, 0.4206], ["Si", 1.0, 0.5, 0.3792], ["Si", 0.1667, 0.8333, 0.3792], ["Si", 0.0, 0.0, 0.3792], ["Si", 0.1667, 0.3333, 0.3792], ["Si", 0.3333, 0.6667, 0.3792], ["Si", 0.3333, 0.1667, 0.3792], ["Si", 0.5, 0.5, 0.3792], ["Si", 0.6667, 0.8333, 0.3792], ["Si", 0.5, 1.0, 0.3792], ["Si", 0.6667, 0.3333, 0.3792], ["Si", 0.8333, 0.6667, 0.3792], ["Si", 0.8333, 0.1667, 0.3792], ["C", 0.1667, 0.6667, 0.3654], ["C", 0.3333, 0.0, 0.3654], ["C", 0.1667, 0.1667, 0.3654], ["C", 0.3333, 0.5, 0.3654], ["C", 0.5, 0.8333, 0.3654], ["C", 0.5, 0.3333, 0.3654], ["C", 0.6667, 0.6667, 0.3654], ["C", 0.8333, 0.0, 0.3654], ["C", 0.6667, 0.1667, 0.3654], ["C", 0.8333, 0.5, 0.3654], ["C", 0.0, 0.8333, 0.3654], ["C", 0.0, 0.3333, 0.3654], ["H", 0.1667, 0.6667, 0.342], ["H", 0.3333, 0.0, 0.342], ["H", 0.1667, 0.1667, 0.342], ["H", 0.3333, 0.5, 0.342], ["H", 0.5, 0.8333, 0.342], ["H", 0.5, 0.3333, 0.342], ["H", 0.6667, 0.6667, 0.342], ["H", 0.8333, 0.0, 0.342], ["H", 0.6667, 0.1667, 0.342], ["H", 0.8333, 0.5, 0.342], ["H", 0.0, 0.8333, 0.342], ["H", 0.0, 0.3333, 0.342], ["Si", 0.9996, 0.5051, 0.9989], ["Si", 0.1697, 0.8408, 0.0007], ["Si", 0.9966, 0.9959, 0.0004], ["Si", 0.1642, 0.3284, 0.0012], ["Si", 0.3219, 0.6556, 0.9986], ["Si", 0.3369, 0.1675, 0.002], ["Si", 0.494, 0.4965, 0.9997], ["Si", 0.6617, 0.8293, 0.9998], ["Si", 0.5027, 0.9972, 0.9971], ["Si", 0.6644, 0.3338, 0.9985], ["Si", 0.8331, 0.6662, 0.0004], ["Si", 0.8338, 0.1666, 0.9995], ["C", 0.165, 0.6694, 0.0134], ["C", 0.3396, 0.0031, 0.0141], ["C", 0.1662, 0.1629, 0.0144], ["C", 0.331, 0.4958, 0.0142], ["C", 0.4945, 0.8266, 0.0124], ["C", 0.5009, 0.3349, 0.0138], ["C", 0.664, 0.664, 0.0126], ["C", 0.8289, 0.9972, 0.0135], ["C", 0.6671, 0.1679, 0.0121], ["C", 0.8306, 0.4983, 0.0133], ["C", 0.9973, 0.8307, 0.0143], ["C", 0.9996, 0.3352, 0.0129], ["Si", 0.1665, 0.6673, 0.0547], ["Si", 0.3352, 0.0005, 0.055], ["Si", 0.1666, 0.1656, 0.0553], ["Si", 0.3333, 0.4994, 0.0552], ["Si", 0.4985, 0.8319, 0.0542], ["Si", 0.5004, 0.3337, 0.0552], ["Si", 0.6658, 0.6662, 0.0548], ["Si", 0.832, 0.9992, 0.0549], ["Si", 0.6666, 0.167, 0.0542], ["Si", 0.833, 0.4993, 0.0548], ["Si", 0.9993, 0.8325, 0.0552], ["Si", 0.9997, 0.334, 0.0546], ["C", 0.1667, 0.5, 0.0687], ["C", 0.3333, 0.8333, 0.0687], ["C", 0.1667, 1.0, 0.0687], ["C", 0.3333, 0.3333, 0.0687], ["C", 0.5, 0.6667, 0.0687], ["C", 0.5, 0.1667, 0.0687], ["C", 0.6667, 0.5, 0.0687], ["C", 0.8333, 0.8333, 0.0687], ["C", 0.6667, 1.0, 0.0687], ["C", 0.8333, 0.3333, 0.0687], ["C", 0.0, 0.6667, 0.0687], ["C", 0.0, 0.1667, 0.0687], ["Si", 0.1667, 0.5, 0.1102], ["Si", 0.3333, 0.8333, 0.1102], ["Si", 0.1667, 1.0, 0.1102], ["Si", 0.3333, 0.3333, 0.1102], ["Si", 0.5, 0.6667, 0.1102], ["Si", 0.5, 0.1667, 0.1102], ["Si", 0.6667, 0.5, 0.1102], ["Si", 0.8333, 0.8333, 0.1102], ["Si", 0.6667, 1.0, 0.1102], ["Si", 0.8333, 0.3333, 0.1102], ["Si", 0.0, 0.6667, 0.1102], ["Si", 0.0, 0.1667, 0.1102], ["C", 0.1667, 0.6667, 0.124], ["C", 0.3333, 0.0, 0.124], ["C", 0.1667, 0.1667, 0.124], ["C", 0.3333, 0.5, 0.124], ["C", 0.5, 0.8333, 0.124], ["C", 0.5, 0.3333, 0.124], ["C", 0.6667, 0.6667, 0.124], ["C", 0.8333, 0.0, 0.124], ["C", 0.6667, 0.1667, 0.124], ["C", 0.8333, 0.5, 0.124], ["C", 0.0, 0.8333, 0.124], ["C", 0.0, 0.3333, 0.124], ["Si", 0.1667, 0.6667, 0.1653], ["Si", 0.3333, 0.0, 0.1653], ["Si", 0.1667, 0.1667, 0.1653], ["Si", 0.3333, 0.5, 0.1653], ["Si", 0.5, 0.8333, 0.1653], ["Si", 0.5, 0.3333, 0.1653], ["Si", 0.6667, 0.6667, 0.1653], ["Si", 0.8333, 0.0, 0.1653], ["Si", 0.6667, 0.1667, 0.1653], ["Si", 0.8333, 0.5, 0.1653], ["Si", 0.0, 0.8333, 0.1653], ["Si", 0.0, 0.3333, 0.1653], ["C", 1.0, 0.5, 0.1789], ["C", 0.1667, 0.8333, 0.1789], ["C", 0.0, 0.0, 0.1789], ["C", 0.1667, 0.3333, 0.1789], ["C", 0.3333, 0.6667, 0.1789], ["C", 0.3333, 0.1667, 0.1789], ["C", 0.5, 0.5, 0.1789], ["C", 0.6667, 0.8333, 0.1789], ["C", 0.5, 1.0, 0.1789], ["C", 0.6667, 0.3333, 0.1789], ["C", 0.8333, 0.6667, 0.1789], ["C", 0.8333, 0.1667, 0.1789], ["Si", 1.0, 0.5, 0.2203], ["Si", 0.1667, 0.8333, 0.2203], ["Si", 0.0, 0.0, 0.2203], ["Si", 0.1667, 0.3333, 0.2203], ["Si", 0.3333, 0.6667, 0.2203], ["Si", 0.3333, 0.1667, 0.2203], ["Si", 0.5, 0.5, 0.2203], ["Si", 0.6667, 0.8333, 0.2203], ["Si", 0.5, 1.0, 0.2203], ["Si", 0.6667, 0.3333, 0.2203], ["Si", 0.8333, 0.6667, 0.2203], ["Si", 0.8333, 0.1667, 0.2203], ["C", 0.1667, 0.6667, 0.2341], ["C", 0.3333, 0.0, 0.2341], ["C", 0.1667, 0.1667, 0.2341], ["C", 0.3333, 0.5, 0.2341], ["C", 0.5, 0.8333, 0.2341], ["C", 0.5, 0.3333, 0.2341], ["C", 0.6667, 0.6667, 0.2341], ["C", 0.8333, 0.0, 0.2341], ["C", 0.6667, 0.1667, 0.2341], ["C", 0.8333, 0.5, 0.2341], ["C", 0.0, 0.8333, 0.2341], ["C", 0.0, 0.3333, 0.2341], ["H", 0.1667, 0.6667, 0.2575], ["H", 0.3333, 0.0, 0.2575], ["H", 0.1667, 0.1667, 0.2575], ["H", 0.3333, 0.5, 0.2575], ["H", 0.5, 0.8333, 0.2575], ["H", 0.5, 0.3333, 0.2575], ["H", 0.6667, 0.6667, 0.2575], ["H", 0.8333, 0.0, 0.2575], ["H", 0.6667, 0.1667, 0.2575], ["H", 0.8333, 0.5, 0.2575], ["H", 0.0, 0.8333, 0.2575], ["H", 0.0, 0.3333, 0.2575], ["Al", 0.8298, 0.3458, 0.657], ["N", 0.0003, 0.4639, 0.7327], ["Si", 0.1645, 0.8394, 0.9073], ["N", 0.8413, 0.6888, 0.755], ["O", 0.2495, 0.1182, 0.7862], ["Si", 0.4912, 0.3347, 0.9467], ["N", 0.3053, 0.0105, 0.9143], ["N", 0.2823, 0.6035, 0.9632], ["Al", 0.4116, 0.1447, 0.8037], ["N", 0.3194, 0.4952, 0.8028], ["Al", 0.7557, 0.0098, 0.8841], ["Al", 0.0258, 0.8461, 0.7464], ["N", 0.5103, 0.5333, 0.7442], ["Al", 0.2861, 0.459, 0.9413], ["Si", 0.6756, 0.6822, 0.7585], ["Al", 0.1742, 0.0178, 0.9463], ["Si", 0.1821, 0.8276, 0.8018], ["N", 0.9209, 0.3342, 0.7953], ["N", 0.7598, 0.2683, 0.6934], ["N", 0.9968, 0.9931, 0.7673], ["N", 0.8422, 0.1689, 0.6378], ["N", 0.0777, 0.1698, 0.8177], ["Al", 0.5882, 0.9937, 0.7852], ["Al", 0.5442, 0.3939, 0.7269], ["N", 0.9892, 0.2041, 0.6871], ["Al", 0.0342, 0.86, 0.8545], ["N", 0.7596, 0.0098, 0.8002], ["Si", 0.6028, 0.8818, 0.7183], ["N", 0.1179, 0.428, 0.9186], ["N", 0.8513, 0.0217, 0.9185], ["Al", 0.3323, 0.6591, 0.8159], ["O", 0.6956, 0.3673, 0.7442], ["Al", 0.3453, 0.3347, 0.6537], ["N", 0.1455, 0.8228, 0.6405], ["N", 0.1414, 0.0413, 0.866], ["Si", 0.8288, 0.513, 0.9477], ["Si", 0.0781, 0.03, 0.7999], ["O", 0.5792, 0.4453, 0.6906], ["N", 0.2355, 0.3462, 0.8651], ["N", 0.6642, 0.3325, 0.639], ["Al", 0.3254, 0.4846, 0.7638], ["O", 0.3278, 0.9635, 0.8163], ["N", 0.0014, 0.9989, 0.9636], ["N", 0.4153, 0.1999, 0.7327], ["O", 0.8425, 0.1562, 0.9634], ["O", 0.0278, 0.8519, 0.9205], ["N", 0.3471, 0.1767, 0.6345], ["O", 0.7314, 0.7192, 0.9151], ["N", 0.4433, 0.5985, 0.908], ["N", 0.5162, 0.9592, 0.7411], ["Al", 0.6942, 0.512, 0.6597], ["Al", 0.1659, 0.5671, 0.7142], ["Si", 0.8394, 0.1756, 0.7059], ["N", 0.8442, 0.1553, 0.7424], ["O", 0.8214, 0.654, 0.6351], ["Al", 0.8823, 0.8738, 0.9333], ["N", 0.6708, 0.6755, 0.7999], ["N", 0.5188, 0.7543, 0.6916], ["Al", 0.6871, 0.0008, 0.9418], ["O", 0.163, 0.1621, 0.9228], ["Al", 0.6104, 0.4954, 0.8228], ["Al", 0.0738, 0.1579, 0.8589], ["Al", 0.5538, 0.1555, 0.7437], ["N", 0.4765, 0.4821, 0.9597], ["O", 0.1704, 0.6876, 0.6838], ["Al", 0.412, 0.447, 0.8847], ["Al", 0.4846, 0.7641, 0.8848], ["Al", 0.969, 0.4911, 0.8202], ["O", 0.7115, 0.0072, 0.6929], ["Si", 0.2974, 0.0972, 0.7055], ["O", 0.8382, 0.5222, 0.9126], ["O", 0.6603, 0.8187, 0.962], ["Al", 0.1899, 0.506, 0.6542], ["Al", 0.926, 0.5926, 0.8801], ["Al", 0.505, 0.6832, 0.6542], ["Al", 0.4221, 0.5951, 0.7138], ["N", 0.3174, 0.6389, 0.7418], ["N", 0.5265, 0.9958, 0.9607], ["Al", 0.2658, 0.1382, 0.8959], ["N", 0.6651, 0.8318, 0.8601], ["N", 0.9068, 0.1752, 0.8625], ["Al", 0.8331, 0.0016, 0.7624], ["Al", 0.7007, 0.6946, 0.8767], ["N", 0.5682, 0.9381, 0.9048], ["Al", 0.7512, 0.3448, 0.7839], ["N", 0.1348, 0.9911, 0.7207], ["O", 0.1588, 0.309, 0.9655], ["O", 0.855, 0.6987, 0.8621], ["N", 0.2553, 0.4827, 0.6908], ["N", 0.3389, 0.6794, 0.6383], ["Si", 0.145, 0.5799, 0.9396], ["Al", 0.3279, 0.8094, 0.75], ["Al", 0.5764, 0.6588, 0.9379], ["O", 0.3572, 0.187, 0.9643], ["Al", 0.049, 0.3653, 0.8816], ["N", 0.2596, 0.2119, 0.6846], ["Si", 0.0247, 0.6531, 0.6607], ["N", 0.6873, 0.8367, 0.7443], ["N", 0.0317, 0.8521, 0.8131], ["Al", 0.1766, 0.6621, 0.8581], ["N", 0.0133, 0.5021, 0.6396], ["N", 0.1659, 0.3317, 0.6371], ["N", 0.1758, 0.31, 0.7464], ["N", 0.5777, 0.1645, 0.7855], ["N", 0.5042, 0.5139, 0.6397], ["N", 0.5096, 0.9969, 0.6385], ["Al", 0.8541, 0.6847, 0.7955], ["Al", 0.1659, 0.2933, 0.7047], ["Al", 0.2745, 0.3383, 0.8244], ["N", 0.3524, 0.0176, 0.6799], ["N", 0.1784, 0.8231, 0.7647], ["N", 0.66, 0.3642, 0.9592], ["O", 0.1856, 0.8805, 0.9666], ["N", 0.9996, 0.4857, 0.8607], ["N", 0.9859, 0.5246, 0.961], ["Al", 0.6762, 0.0015, 0.6535], ["O", 0.6579, 0.8396, 0.6358], ["Al", 0.009, 0.1618, 0.9424], ["O", 0.4866, 0.8174, 0.8023], ["Al", 0.185, 0.0291, 0.6555], ["Al", 0.1783, 0.1334, 0.7503], ["Al", 0.414, 0.9275, 0.9284], ["Al", 0.323, 0.8456, 0.6594], ["Al", 0.4938, 0.1554, 0.6532], ["N", 0.1082, 0.7659, 0.8739], ["Si", 0.0049, 0.1748, 0.6513], ["O", 0.4458, 0.3176, 0.819], ["Al", 0.9983, 0.3265, 0.7569], ["Al", 0.6554, 0.8279, 0.8189], ["O", 0.5698, 0.5218, 0.8603], ["N", 0.0197, 0.0296, 0.639], ["O", 0.8257, 0.6559, 0.9635], ["O", 0.3524, 0.6916, 0.8557], ["Al", 0.901, 0.1771, 0.8194], ["N", 0.873, 0.5593, 0.6813], ["O", 0.4429, 0.3217, 0.9106], ["N", 0.7896, 0.4961, 0.8107], ["N", 0.1565, 0.6664, 0.8163], ["Al", 0.8418, 0.4438, 0.7145], ["N", 0.2329, 0.739, 0.9206]]}, "definitions": "The barrier for holes is the channel's valence edge less the insulator's, and that for electrons is the insulator's conduction edge less the channel's. By our own rule, the glass's valence edge passes over one filled level for every 20 anions, which in oxides usually puts it 0.2 to 0.7 eV under the highest, and with nitrogen can put it further. Its conduction edge passes over up to as many empty levels that are spread over fewer than ten atoms.", "run_times": ["r²SCAN and HSE06 on the channel's crystal (8 atoms): 8 s on 16 vCPUs (Intel Xeon).", "melt, quench and vibrations of the glass with PET-MAD, 6 runs (131 atoms): 1,709 to 1,812 s each on 4 vCPUs (Intel Xeon).", "r²SCAN relaxation of the glass in the DFT code, 6 runs (131 atoms): 104 to 210 s each on 16 vCPUs (AMD EPYC, Intel Xeon).", "levels of the glass in the DFT code, once with HSE06 and twice with dielectric-dependent PBE0, 6 runs (131 atoms): 132 to 283 s each on 16 vCPUs (AMD EPYC).", "melt and quench of the insulator on the channel with PET-MAD, 10 runs (308 atoms): 1,050 to 4,921 s each on 16 vCPUs (AMD EPYC, Intel Xeon).", "r²SCAN relaxation of the stack in the DFT code, 10 runs (404 atoms): 134 to 427 s each on 16 vCPUs (AMD EPYC, Intel Xeon)."]}